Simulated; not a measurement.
{"material": "amorphous As₄₂Ge₂₂Se₃₆", "family": "selector and phase-change alloys", "design": {"base": "As", "second": "Ge", "second_percent": 22, "third": "Se", "third_percent": 36, "fourth": null, "fourth_percent": 0}, "nominal_atomic_percent": {"As": 42.0, "Ge": 22.0, "Se": 36.0}, "method": "One cell of this glass, which learned potentials quenched from the melt and DFT then relaxed. One cell's values scatter about the glass's. The melts were cooled under a load, which was chosen to bring six trial glasses near their measured densities. So fast a quench leaves more disorder than a real glass has, and the composition may really crystallise or unmix. VASP then calculated the cells in r²SCAN+rVV10 at one k-point, without spin. A cell counts as relaxed if no force is over 0.15 eV/Å. A learned potential proposes how the ions follow a strain or a field, and directions in which it slides are pinned. That can leave one cell's modulus a fifth too high. The moduli are Voigt's averages, an upper bound. Neighbours are counted within 0.4 Å of the sum of their covalent radii but not across four-membered rings, and their means are over the atoms. The mean bond length averages each kind of bond's median. The formation energy is from the elements' crystals and molecules, whose runs had their own cutoff and k-meshes, with no correction. The electrons' responses are plain r²SCAN's. The spectrum is of independent electrons on a finer mesh, with the empty bands raised by HSE06's shift. Tauc's line is fitted where α is 100,000 to 400,000 per cm. The index is at 1550 nm, from that spectrum alone. The index leaves out the defects' absorption, below the Tauc gap or under 0.25 eV in r²SCAN. A nearly gapless cell's index can be a fifth from the others'.", "check_against_measurements": {"summary": "Against measurements on chalcogenide films and glasses, this method's mean error, and its root-mean-square error in a change, were: density 3% low and 4% (32 cases, and 1 with no value); Young's modulus 14% low and 20% (32 cases); index 7% high and 11% (18 cases); dielectric constant κ 4% high and 24% (8 cases, and 2 with no value); Tauc gap 22% low and 29% (27 cases). Over amorphous materials of all sorts, they were 1% high and 2% for 50 bond lengths, and 1% high and 13% for 53 coordination numbers. Between like materials the Tauc gap did no better than predicting no change. There were too few cases to judge dielectric constant κ. No formation energy or thermal conductivity was compared.", "properties": {"density": {"bar": "met", "least_change_taken_as_resolved": "10%"}, "Young's modulus": {"bar": "missed, with an error in a change of 20%, against a bar of 13% and 44% for predicting no change", "least_change_taken_as_resolved": "22%"}, "refractive index": {"bar": "missed, with an error in a change of 11%, against a bar of 3.5% and 22% for predicting no change", "least_change_taken_as_resolved": "13%"}, "mean bond length": {"bar": "missed, with an error in a change of 2.7% among films, against a bar of 2% and 22% for predicting no change", "least_change_taken_as_resolved": "4%"}, "mean coordination number": {"bar": "missed, with an error in a change of 13% (15% among films), against a bar of 10% and 69% for predicting no change", "least_change_taken_as_resolved": "17%"}}, "failed": {"Tauc gap, between like materials": "an error in a change of 29%, against a bar of 9% and 24% for predicting no change"}}, "atoms_in_the_cell": {"As": 42, "Ge": 22, "Se": 36}, "density_g_per_cm3": 4.712, "youngs_modulus_gpa": 26.06, "mean_coordination": 2.84, "mean_bond_length_angstrom": 2.454, "formation_energy_ev_per_atom": -0.037, "static_dielectric_constant": 14.254, "refractive_index": 3.485, "tauc_gap_ev": 0.902, "bulk_modulus_gpa": 20.805, "shear_modulus_gpa": 10.091, "electronic_dielectric_constant": 10.738, "hse06_gap_between_levels_at_gamma_ev": 0.992, "failures": [], "structure_from_the_learned_potential": {"cubic_cell_side_angstrom": 13.922, "positions_angstrom": {"As": [[11.474, 5.717, 3.54], [8.856, 4.142, 1.835], [10.303, 3.168, 6.545], [1.249, 10.09, 10.205], [2.778, 0.038, 13.493], [1.62, 7.715, 9.901], [10.908, 13.806, 11.209], [9.003, 5.719, 3.778], [6.858, 12.346, 13.777], [1.13, 10.504, 7.799], [3.839, 8.72, 12.869], [12.828, 10.425, 10.914], [9.517, 10.256, 12.972], [10.038, 8.2, 11.698], [8.209, 4.142, 5.484], [12.537, 8.225, 11.927], [8.503, 0.085, 8.302], [3.63, 4.942, 5.513], [3.528, 10.759, 1.836], [5.074, 5.234, 0.236], [12.615, 9.432, 0.19], [0.796, 11.226, 2.262], [11.048, 4.236, 11.422], [4.787, 0.926, 6.67], [8.891, 12.713, 10.362], [12.813, 8.384, 7.055], [12.517, 2.014, 8.291], [2.497, 2.685, 1.722], [6.026, 8.918, 0.165], [7.117, 10.317, 12.355], [1.622, 0.377, 1.772], [4.254, 1.992, 0.086], [7.01, 6.737, 13.608], [2.263, 8.237, 7.663], [1.01, 2.885, 11.753], [2.138, 12.853, 8.121], [4.451, 7.277, 10.929], [3.437, 2.146, 3.89], [11.99, 3.532, 4.673], [7.386, 5.867, 7.111], [4.135, 4.999, 11.825], [12.855, 10.09, 5.225]], "Ge": [[4.472, 3.366, 7.241], [11.756, 9.899, 8.81], [3.782, 8.296, 2.589], [12.443, 13.691, 9.276], [5.118, 0.377, 3.341], [9.302, 12.299, 5.362], [11.2, 5.151, 7.812], [5.027, 11.778, 3.453], [5.443, 10.618, 6.8], [4.374, 12.061, 13.783], [12.367, 12.157, 2.297], [6.059, 0.019, 8.604], [11.725, 1.755, 2.966], [5.383, 6.671, 5.885], [7.104, 10.263, 3.366], [13.313, 1.185, 1.042], [10.277, 10.878, 2.455], [13.085, 3.546, 10.141], [0.748, 2.139, 7.138], [9.896, 2.106, 11.039], [7.309, 13.915, 11.904], [0.164, 9.044, 3.278]], "Se": [[8.346, 1.944, 12.831], [8.655, 2.376, 8.981], [8.53, 12.452, 2.953], [6.146, 1.331, 1.42], [3.206, 6.514, 1.08], [3.733, 11.5, 5.462], [4.981, 3.992, 3.771], [1.053, 13.875, 6.233], [6.871, 6.796, 11.253], [13.173, 2.984, 13.438], [1.784, 5.065, 12.398], [2.08, 8.061, 4.277], [10.478, 9.876, 4.661], [0.757, 13.347, 10.068], [9.484, 9.048, 1.159], [3.976, 10.887, 11.763], [13.436, 5.363, 8.633], [11.053, 4.93, 1.275], [0.791, 10.634, 13.869], [0.405, 3.688, 5.265], [7.59, 10.24, 5.87], [11.923, 13.34, 0.306], [5.985, 4.627, 8.635], [9.604, 9.098, 9.485], [6.664, 0.699, 5.177], [2.511, 2.929, 8.606], [5.83, 7.662, 3.74], [13.406, 7.594, 1.517], [4.836, 8.361, 7.632], [9.36, 1.945, 2.776], [9.821, 5.419, 9.736], [5.364, 0.816, 10.728], [11.659, 12.057, 7.691], [5.522, 11.601, 8.922], [11.976, 13.628, 4.217], [10.85, 7.061, 6.451]]}}, "structure_relaxed_by_dft": {"cubic_cell_side_angstrom": 13.879, "positions_angstrom": {"As": [[11.439, 5.741, 3.636], [8.795, 4.208, 1.902], [10.269, 3.097, 6.658], [1.215, 10.001, 10.186], [2.674, 0.325, 13.328], [1.552, 7.601, 9.744], [10.947, 13.774, 11.16], [8.967, 5.675, 3.936], [6.712, 12.384, 13.718], [1.071, 10.389, 7.792], [3.739, 8.762, 12.897], [12.745, 10.413, 10.858], [9.363, 10.321, 12.942], [9.902, 8.27, 11.671], [8.165, 3.961, 5.52], [12.414, 8.255, 11.937], [8.507, 0.095, 8.242], [3.677, 4.977, 5.663], [3.706, 10.598, 1.612], [5.171, 5.273, 0.196], [12.54, 9.462, 0.262], [1.311, 11.004, 2.275], [11.077, 4.268, 11.397], [4.779, 0.884, 6.665], [8.889, 12.706, 10.335], [12.756, 8.351, 6.971], [12.529, 2.003, 8.216], [2.38, 2.769, 1.855], [5.977, 8.912, 0.133], [6.95, 10.368, 12.253], [1.561, 0.441, 1.693], [4.147, 2.226, 0.158], [7.065, 6.777, 13.379], [2.341, 8.23, 7.627], [1.004, 2.881, 11.652], [2.148, 12.689, 8.014], [4.331, 7.334, 10.89], [3.388, 2.184, 3.974], [11.974, 3.533, 4.726], [7.452, 5.668, 7.217], [4.14, 5.034, 11.765], [12.85, 10.045, 5.101]], "Ge": [[4.491, 3.304, 7.293], [11.69, 9.862, 8.741], [3.591, 8.135, 3.049], [12.425, 13.636, 9.18], [5.062, 0.39, 3.369], [9.284, 12.292, 5.243], [11.118, 5.195, 7.801], [4.957, 11.723, 3.406], [5.498, 10.461, 6.769], [4.204, 12.258, 13.657], [12.515, 12.122, 2.372], [6.064, 13.875, 8.57], [11.662, 1.815, 2.962], [5.513, 6.623, 6.045], [7.032, 10.228, 3.266], [13.19, 1.199, 1.001], [10.307, 10.924, 2.295], [13.066, 3.606, 10.045], [0.79, 2.044, 7.044], [9.944, 2.131, 11.003], [7.325, 0.032, 11.887], [0.328, 8.837, 3.294]], "Se": [[8.374, 2.008, 12.77], [8.626, 2.389, 8.954], [8.454, 12.408, 2.867], [6.029, 1.4, 1.413], [3.398, 6.657, 1.005], [3.672, 11.092, 5.367], [4.899, 4.057, 3.792], [1.032, 13.725, 6.15], [6.776, 6.949, 11.026], [13.116, 3.038, 13.363], [1.806, 5.018, 12.42], [1.662, 7.223, 4.407], [10.481, 9.893, 4.556], [0.763, 13.196, 9.983], [9.419, 9.016, 1.112], [3.881, 10.981, 11.68], [13.391, 5.457, 8.564], [10.985, 5.0, 1.33], [0.808, 10.64, 13.835], [0.477, 3.537, 5.15], [7.614, 10.169, 5.749], [11.802, 13.301, 0.357], [5.97, 4.538, 8.738], [9.519, 9.097, 9.422], [6.678, 0.688, 5.198], [2.497, 2.766, 8.597], [5.901, 7.488, 3.898], [13.391, 7.564, 1.448], [5.191, 8.3, 7.82], [9.294, 1.969, 2.714], [9.77, 5.466, 9.754], [5.387, 0.834, 10.683], [11.602, 12.026, 7.61], [5.588, 11.542, 8.863], [11.842, 13.675, 4.238], [10.699, 7.097, 6.401]]}}, "run_times": ["melt and quench on a learned NEP in LAMMPS, and an anneal on PET-MAD-S 1.6, 6 runs (100 atoms): 776 to 1,166 s each on 4 vCPUs (AMD EPYC, Intel Xeon).", "r²SCAN+rVV10 relaxation in VASP, 6 runs (100 atoms): 455 to 1,292 s each on 16 vCPUs (AMD EPYC).", "r²SCAN response to a field in VASP, 4 runs (100 atoms): 2,338 to 3,062 s each on 16 vCPUs (AMD EPYC).", "r²SCAN+rVV10 force constants in VASP, 4 runs (100 atoms): 363 to 616 s each on 16 vCPUs (AMD EPYC, Intel Xeon).", "r²SCAN+rVV10 elastic constants in VASP, 6 runs (100 atoms): 990 to 4,188 s each on 16 vCPUs (AMD EPYC).", "HSE06 levels in VASP, 4 runs (100 atoms): 161 to 226 s each on 16 vCPUs (AMD EPYC, Intel Xeon).", "r²SCAN optical spectrum in VASP, 4 runs (100 atoms): 427 to 1,374 s each on 16 vCPUs (AMD EPYC, Intel Xeon)."]}